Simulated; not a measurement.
{"formula": "La4MgMn3O12", "space_group": "P-1", "property": "plasma frequency and Fermi velocity", "method": {"name": "r²SCAN+U (U = 1.7 eV on Mn)", "program": "The DFT code and BoltzTraP2 26.3.1", "known_error": "In our tests on 28 metals, its plasma frequencies missed the measured ones by 13% in the median and were mostly too high, most of all in the magnets Fe and FeSn, at 1.7 and 2.6 times the measured."}, "notes": ["BoltzTraP2 interpolated the bands from 1156 irreducible k-points. The sums over the Fermi surface are at 300 K, without spin–orbit coupling. The plasma frequency is Drude's, unscreened. All electrons are taken to have one mean free path λ, which isn't calculated. Correlations that make electrons heavier are left out.", "These figures depend on the U, and this method can leave a real Mott insulator metallic.", "These are the figures of the magnetic order that is given, and can change much with that order.", "The remaining notes are on the crystal's structure and ground state.", "r²SCAN+U can choose the wrong magnetic order, or give one to a crystal that really has none."], "caution": "The crystal's structure or ground state is in some doubt; see the notes after the results.", "structure": {"cell": {"a": 5.533, "b": 5.519, "c": 7.811, "alpha": 90.22, "beta": 90.02, "gamma": 90.09}, "sites": [["La", "2i", 0.0095, 0.4744, 0.7525], ["La", "2i", 0.4977, 0.9762, 0.7525], ["Mg", "1a", 0, 0, 0], ["Mn", "1b", 0, 0, 0.5], ["Mn", "1e", 0.5, 0.5, 0], ["Mn", "1h", 0.5, 0.5, 0.5], ["O", "2i", 0.0662, 0.9891, 0.2603], ["O", "2i", 0.2269, 0.7194, 0.5394], ["O", "2i", 0.233, 0.7153, 0.9648], ["O", "2i", 0.2805, 0.2244, 0.5388], ["O", "2i", 0.286, 0.2302, 0.9646], ["O", "2i", 0.4282, 0.4898, 0.2548]], "relaxed_in": "r²SCAN+U (U = 1.7 eV on Mn)", "starting_structure": "a guess, made by putting other elements into another crystal's structure, and relaxing or resizing it with learned potentials"}, "values": {"plasma_frequency_eV": 1.79, "rms_fermi_velocity_1e5_m_per_s": 4.76, "resistivity_times_mean_free_path_1e-16_ohm_m2": 76.1, "lowest_plasma_frequency_eV": 1.44, "highest_plasma_frequency_eV": 2.3, "resistivity_times_mean_free_path_along_best_axis_1e-16_ohm_m2": 44.2, "resistivity_times_mean_free_path_along_worst_axis_1e-16_ohm_m2": 125, "spin_polarisation_of_current_percent": 100}, "ground_state": {"method": "r²SCAN+U", "program": "dft", "energy_above_hull_meV_per_atom": 2, "magnetic_order": "ferromagnetic"}, "notes_on_the_results": {"notes": ["The plasma frequency is 2.30 eV along c, 1.48 at 18° from [1−10] and 1.44 at 18° from [110], with a root mean square of 1.79.", "The resistivity times λ is 44.2 × 10⁻¹⁶ Ω m² along c, 113 at 7° from a and 125 at 7° from the normal to the ac plane, with a harmonic mean of 76.1.", "The mean plasma frequency is 1.79 eV for the majority spin and 0.00 eV for the minority spin, which add in squares. In these sums the two spins have 0.06 and 0.00 states per eV and atom. With one relaxation time, the current's spin polarisation is 100%, in favour of the majority spin.", "The remaining notes are on the crystal's structure and ground state.", "The crystal comes out as a metal with its U, which suits insulators: a U favours moments, and an order of charges or orbitals that would open a gap can be missed."]}, "run_times": {"this_property": ["r²SCAN+U single point with band energies, 7 runs (20 atoms, 378 k-points, spin-polarised): from 67 s (bands at 148 k-points) to 1.9 min (bands at 385 k-points) on 16 vCPUs (AMD EPYC), summing to 11 min.", "BoltzTraP2, band interpolation and Boltzmann transport, 3 runs (20 atoms, 3 bands): from 3 s (148 irreducible k-points) to 6 s (1,156 irreducible k-points) on 4 vCPUs (AMD EPYC), summing to 13 s.", "Together these used 2.9 vCPU-hours."]}}